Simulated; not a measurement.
{"property": "binding of a point defect to a dislocation", "host": "GaAs", "host_structure": "zinc-blende", "dislocation": "Lomer edge dislocation", "burgers_vector": "1/2⟨110⟩, 4.01 Å long", "line": "⟨110⟩", "glide_plane": "{001}", "core": "Ga core", "form": "5/7 ring (rings as seen along the line)", "defect": "Mn in place of Ga", "series": ["Substitutes for Ga, and its vacancy, at the Lomer edge dislocation (Ga core) in GaAs, by defect", "Mn in place of Ga at the dislocations of GaAs, by dislocation"], "definition": "The defect's energy in the perfect crystal less that at its best place found at the core, each over the same cell without it, so that a positive value means attraction. The defect is defined by the atoms added and removed, and may take any shape. The main value has the Fermi level 47% of the way up each method's own gap, which is about as near to the middle as the clean cores stay neutral in HSE06, and on each side the charge that HSE06 makes stable there, among those found. The cores' own bands keep their filling.", "cell": "A periodic cell of 560 atoms, 16.0 Å long along the line, has two straight dislocations of opposite sign. Each lies 20 Å from the nearest other, and the cell was strained to cancel its mean stress, except along the line. The two cores are chemically unlike, and can carry opposite charges, which shifts each one's electrostatic potential. One dislocation takes the defect.", "method": "Plane-wave PAW DFT in our DFT code, at 0 K, with no vibrations or spin–orbit coupling. Every run has a cutoff of 330 eV (the middle of its fade, and below the program's default for many elements), with our DFT code's larger frozen core for As, and Gaussian smearing of 0.01 eV. r²SCAN relaxed the structures, at its own lattice. The values in HSE06 and a dielectric-dependent r²SCAN hybrid (8.6% exact exchange, which is 1/ε∞ in r²SCAN) are single points on those. Each supercell's energy follows our DFT code's search for lower electronic states, magnetic ones included. The reference is a perfect supercell of 576 atoms with the same length along the line. Forces are under 0.02 eV/Å, at the k-point (¼, ¼, ¼). Charged cells have Kumagai and Oba's correction, with r²SCAN's static permittivity (a mean of 13.7), and the two cells are aligned by the potential at the atoms farthest from the cores. A charge counts only where our own test finds its carriers bound to the defect, and not spread through the cell or along a core. A carrier that only a hybrid's own relaxation would trap is missed.", "search": "At the core the learned potential PET-OMat made 54 relaxations, from unlike sites and from random leaps. At each charge of the main search another learned potential relaxed 33 starts. DFT relaxed 26 structures: the lowest of those and some sites picked for their strain or bonding, and at other charges its own lowest and some with a bond opened. The perfect crystal was searched likewise, with 6 in DFT.", "known_errors": "This kind of calculation missed its small check against measurements. In Si, r²SCAN binds neutral O 44% and neutral B 90% more strongly than measured, and neutral Au 53% more weakly, though measurements average over sites. A weaker check of sites, mostly against images of nitride alloys, passed with 9 of 10: in eight cases in GaN, AlN and diamond (four from one experiment) r²SCAN puts the solute on the observed side of the core, as its size alone would, and in GaN it picks the dislocation that gathers more Al, but not the one that gathers more Mg. Binding energies in other hosts, and the charge levels, are unchecked. In 15 repeats, a cell with 1.8 times the atoms changed r²SCAN's binding by 0.025 eV (3%) on average, and by up to 0.08 eV (20%) for a charged dopant in GaAs. In 5, a longer line changed it by 0.016 eV (1%) on average. In 29 random cases, two searches from different seeds, one twice as wide and neither with exchanges of atoms, gave main values within 0.05 eV in 25. For a vacancy and an interstitial in SiC they differed by 0.6 and 0.7 eV (19 and 66%). In 6 cases the energy at some charge differed by over 0.1 eV, so the other charges and the levels are less sure. On 67 bindings in 14 semiconductors, r²SCAN in VASP differed by 0.024 eV (2%) on average, and at most by 0.18 eV (43%), for Cu in InP. That leaves out five in which VASP ended in another spin state, and those in which it gave no value. In 58 tests of r²SCAN, PBEsol and RPBE on small cells, these settings gave forces within 0.5% of those at 600 eV with the default cores.", "doubts": ["A charged defect's binding here includes the electrostatic potential of a charged line, which depends on the distance to the other core, and in a real crystal on its screening.", "Some of these results are doubtful; see the notes after them."], "charge": {"at_the_core": -1, "in_the_perfect_crystal": -1}, "binding_energy_eV": {"r²SCAN": 0.26, "HSE06": 0.32, "dielectric-dependent r²SCAN hybrid": 0.3}, "by_charge": {"+2": {"r²SCAN at the core": "4 As at 2.46–2.63 Å, 4.0 μB, but not stable while the clean core is neutral, so the core itself may hold these carriers", "r²SCAN in the perfect crystal": "leaves holes in a band"}, "+1": {"r²SCAN at the core": "4 As at 2.47–2.63 Å, 5.0 μB", "r²SCAN in the perfect crystal": "4 As at 2.47–2.48 Å, 3.0 μB", "binding_eV": {"r²SCAN": 0.52, "HSE06": 1.02}}, "0": {"r²SCAN at the core": "4 As at 2.47–2.56 Å, 4.0 μB", "r²SCAN in the perfect crystal": "4 As at 2.48 Å, 4.0 μB", "binding_eV": {"r²SCAN": 0.53, "HSE06": 0.6}}, "−1": {"r²SCAN at the core": "4 As at 2.57–2.61 Å, 5.0 μB", "r²SCAN in the perfect crystal": "4 As at 2.49 Å, 5.0 μB", "binding_eV": {"r²SCAN": 0.26, "HSE06": 0.32}}, "−2": {"r²SCAN at the core": "leaves electrons in a band", "r²SCAN in the perfect crystal": "leaves electrons in a band"}}, "charge_levels": {"about": "Transitions between the charges that count, in eV above the perfect crystal's valence edge, so with no shallow, hydrogen-like ones. HSE06 has only the charges that r²SCAN makes stable, or nearly so, in or near its gap, at the core or in the crystal. The core's are given only within the window in which the clean core stays neutral, as judged by the clean array's bands and by opening a bond to trap two carriers.", "r²SCAN": {"crystal's_gap": 0.96, "in_the_perfect_crystal": {"0/−1": 0.11}, "window": [0.24, 0.37], "at_the_core": "none found", "binding_eV_with_the_Fermi_level_at_the_window's_ends": [0.4, 0.27]}, "HSE06": {"crystal's_gap": 1.36, "in_the_perfect_crystal": {"0/−1": 0.09}, "window": [0.28, 0.69], "at_the_core": {"+1/−1": 0.37}, "binding_eV_with_the_Fermi_level_at_the_window's_ends": [0.51, 0.32]}}, "structures_in_r²SCAN": {"about": "Of the main states. Atoms are given in Å from the guest, with z along the line, and at the core y normal to {001}. The crystal's nearest neighbours are 2.45 Å apart. A Löwdin charge depends on its basis, and suits only a comparison of the two places.", "clean_core": {"period_ang": 4.01, "in_8.02_ang_of_line": {"rings_of_3_4_5_or_7_atoms": {"5": 4, "7": 4}, "atoms_without_their_four_usual_neighbours": {"Ga bonded to 3 As and 1 Ga": 4}}, "shortest_and_longest_bonds_ang": {"Ga–As": [2.37, 2.71], "Ga–Ga": [2.43, 2.44]}, "least_and_greatest_bond_angle_deg": [98, 133]}, "at_the_core": {"ang_from_the_core's_middle": 4.2, "side": "away from the extra half-plane (stretched)", "clean_site's_Voronoi_volume_percent_over_the_crystal's": 11.0, "clean_site's_neighbours": {"As": 4}, "electron's_potential_energy_at_the_clean_site_over_the_far_atoms'_eV": 0.03, "nearest_atoms": "4 As at 2.57–2.61 Å", "ang_off_its_site": 0.01, "host_atoms_that_moved_over_0.3_bonds": 0, "Lowdin_charge_e": 1.09, "moment_added_to_the_cell_muB": 5.0, "guest's_Hirshfeld_moment_muB": 4.49, "charge_correction_eV": 0.05, "atoms": ["Mn 0.00 0.00 0.00", "As 0.00 -1.60 2.02", "As 0.00 -1.60 -2.02", "As 2.07 1.60 0.00", "As -2.07 1.60 0.00", "Ga 0.00 -0.06 3.99", "Ga 0.00 -0.06 -3.99", "Ga 2.38 -2.75 2.02", "Ga -2.38 -2.75 -2.02", "Ga -2.38 -2.75 2.02", "Ga 2.38 -2.75 -2.02", "Ga -2.04 3.08 -1.98", "Ga 2.04 3.08 -1.98", "Ga 2.04 3.08 1.98", "Ga -2.04 3.08 1.98", "Ga -4.21 0.29 0.00", "Ga 4.21 0.29 0.00"]}, "in_the_perfect_crystal": {"nearest_atoms": "4 As at 2.49 Å", "ang_off_its_site": 0.01, "host_atoms_that_moved_over_0.3_bonds": 0, "Lowdin_charge_e": 1.06, "moment_added_to_the_cell_muB": 5.0, "guest's_Hirshfeld_moment_muB": 4.35, "charge_correction_eV": 0.05, "atoms": ["Mn 0.00 0.00 0.00", "As 1.18 -0.83 2.03", "As 1.18 -0.83 -2.03", "As 0.01 2.49 0.00", "As -2.35 -0.84 0.00", "Ga 0.03 -0.02 -4.00", "Ga 0.03 -0.02 4.00", "Ga -1.14 3.29 -1.98", "Ga -3.48 -0.02 -1.98", "Ga -1.14 3.29 1.99", "Ga -3.48 -0.02 1.99", "Ga 2.30 3.29 0.00", "Ga -2.34 -3.26 0.00", "Ga 3.46 -0.02 2.03", "Ga 1.18 -3.26 2.03", "Ga 3.47 -0.02 -2.02", "Ga 1.18 -3.26 -2.02"]}}, "notes_on_the_results": {"doubts": ["In r²SCAN the clean cell would itself take up charge at that Fermi level, so the neutral line isn't the true reference there.", "So whatever happens over about 5 Å from a core may owe more to the cell than to a lone dislocation."]}, "run_times": ["r²SCAN relaxation of the host alone in the dipole's cell, with a search for lower electronic states, in our DFT code (560 atoms): 49 s on one H200.", "a search of a defect's sites and shapes, with the learned potential PET-OMat, 2 runs (560 to 576 atoms): 142 to 163 s each on 16 vCPUs (Intel Xeon).", "r²SCAN relaxation of the defect in the dipole's cell, with a search for lower electronic states, in our DFT code, 26 runs (560 atoms): 80 to 162 s each on one H100.", "relaxations with a learned potential, and not DFT, 10 runs (560 to 576 atoms): 3 to 13 s each on one shared H100.", "r²SCAN relaxation of the host after the guest has left, in the dipole's cell, with a search for lower electronic states, in our DFT code, 2 runs (560 atoms): 66 to 68 s each on one H100.", "HSE06 single point of the defect in the dipole's cell, with a search for lower electronic states, in our DFT code, 4 runs (560 atoms): 204 to 231 s each on one H100.", "HSE06 single point of the host alone in the dipole's cell, with a search for lower electronic states, in our DFT code (560 atoms): 83 s on one H200.", "r²SCAN relaxation of carriers that the clean core traps, in the dipole's cell, with a search for lower electronic states, in our DFT code, 2 runs (560 atoms): 45 to 52 s each on one H200.", "HSE06 single point of carriers that the clean core traps, in the dipole's cell, with a search for lower electronic states, in our DFT code (560 atoms): 82 s on one H200.", "dielectric-dependent r²SCAN hybrid single point of the defect in the dipole's cell, with a search for lower electronic states, in our DFT code (560 atoms): 218 s on one H100.", "dielectric-dependent r²SCAN hybrid single point of the host alone in the dipole's cell, with a search for lower electronic states, in our DFT code (560 atoms): 116 s on one H200.", "r²SCAN relaxation of the host alone in the perfect supercell, with a search for lower electronic states, in our DFT code (576 atoms): 41 s on one H100.", "r²SCAN relaxation of the defect in the perfect supercell, with a search for lower electronic states, in our DFT code, 6 runs (576 atoms): 81 to 138 s each on one H100.", "HSE06 single point of the defect in the perfect supercell, with a search for lower electronic states, in our DFT code, 3 runs (576 atoms): 234 to 544 s each on one H100.", "HSE06 single point of the host alone in the perfect supercell, with a search for lower electronic states, in our DFT code (576 atoms): 87 s on one H200.", "dielectric-dependent r²SCAN hybrid single point of the defect in the perfect supercell, with a search for lower electronic states, in our DFT code (576 atoms): 237 s on one H100.", "dielectric-dependent r²SCAN hybrid single point of the host alone in the perfect supercell, with a search for lower electronic states, in our DFT code (576 atoms): 114 s on one H200."]}